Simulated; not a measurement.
{"material": "Ta₃B₄ on CdS(10-10)", "family": "metallic compounds on III–V and II–VI semiconductors", "design": {"semiconductor": "CdS", "face": "(10-10)", "contact": "Ta3B4"}, "name": "Ta₃B₄ on CdS(10-10)", "semiconductor": "CdS", "semiconductor_face": "(10-10)", "contact": "Ta3B4", "contact_structure": "relaxed from COD 1511517", "contact_space_group": "Immm", "spin": "none, so any magnetic order is left out", "terminating_element": null, "segregated_element": null, "method": "Periodic cells of alternating semiconductor and contact, each with two interfaces and its own orientation of the contact, which takes the strain. The learned potential PET-MAD chose each cell's endings and arrangement. Our DFT code then relaxed all but the semiconductor's middle in r²SCAN (PAW, 480 eV). A barrier joins r²SCAN's Fermi level to the bulk's HSE06 band edges through the electrostatic potential in that middle, with spin–orbit coupling in the valence edge. It and the interface energy are means of the cell's two interfaces. The interface energy is against the bulk semiconductor and the strained contact, whose strain energy is the learned potential's, at the chemical potentials given, which are in the middle of any range that is left free, and against the pure element for any added atoms. That with no reservoir has each cell at the potentials that favour it least, of those that the two crystals allow. A relaxation has settled once its forces are under 0.12 eV/Å and the next step promises under 0.03 eV, or once they are under 0.35 eV/Å and two steps have gained under 0.03 eV.", "check_against_measurements": {"summary": "This method failed its comparison with measurements on such contacts. Against 47 published barriers of cleanly laid contacts on III–V crystals, nearly all pure metals and two on an antimony-covered face, it was 0.30 eV off (root mean square), and 0.19 eV too low on average. The difference between two contacts on one crystal was 0.22 eV off, which is worse than the 0.17 eV of predicting none, though the difference between two semiconductors under one metal did beat that. These compounds, the ordered alloys and interface energies are unchecked. So these values are this method's, and aren't known to be a real contact's.", "properties": {}}, "notes": ["with one cell, the barrier is that of the arrangement found, and another search could give a different one", "every interface is clean and at 0 K; the search lets the outer 3 to 4 Å of each crystal mix, which for a reactive metal can take up most or all of the contact, as that may be only 11 Å thick", "the search is short and can miss the lowest arrangement, and the barriers have no image lowering or band bending", "the k-mesh is shifted to leave out the zone's centre, so states at a band's very edge aren't sampled; a negative barrier means that the Fermi level lies in the band, and its size is rough", "VASP supplied the band edges' small steps from the k-mesh to the true extrema, and the spin–orbit shift", "the comparison with measurements above has no II–VI crystal; in a separate one, electron barriers on ZnS, ZnTe and CdTe were nearly 0.4 eV too low"], "caution": "Some of these results are doubtful; see the notes after them.", "electron_barrier_eV": 0.07, "hole_barrier_eV": 2.09, "hse06_band_gap_eV": 2.16, "interface_energy_J_per_m2": 1.72, "interface_energy_with_no_reservoir_J_per_m2": 2.39, "values_are": "means over the cells", "cells_without_a_result": 0, "barrier_standard_error_eV": 0.14, "barrier_standard_error_is": "from the 0.14 eV by which such a contact's cells usually scatter", "chemical_potentials_against_the_elements_eV": {"Cd": -0.81, "S": -0.81, "Ta": -0.96, "B": -0.72}, "cells": [{"contact_face": "(001)", "contact_strains_percent": [3.1, -0.2], "area_angstrom2": 84.8, "formula": "B80Cd42S46Ta64", "electron_barrier_eV": 0.07, "hole_barrier_eV": 2.09, "interface_energy_J_per_m2": 1.72, "depth_of_the_deepest_atom_whose_bonding_differs_from_the_bulks_angstrom": 3.7, "k_mesh": [4, 2, 1], "largest_force_eV_per_angstrom": 0.108, "relaxation_settled": true, "thickest_mixed_layer_angstrom": 0.0, "contact_atoms": 144, "contact_atoms_over_3.6_angstrom_from_the_semiconductors": 110, "structure_from_the_learned_potential": {"lattice_angstrom": [[0.0, 6.778, 0.0], [-12.511, 0.0, 0.0], [-4.323, -0.04, 44.758]], "species": ["Ta", "Ta", "Ta", "Ta", "Ta", "Ta", "Ta", "Ta", "B", "B", "B", "B", "B", "B", "B", "B", "B", "B", "B", "B", "B", "B", "B", "B", "Ta", "Ta", "Ta", "Ta", "Ta", "Ta", "Ta", "Ta", "S", "S", "S", "S", "S", "S", "Cd", "Cd", "Cd", "Cd", "S", "S", "S", "Cd", "Cd", "Cd", "S", "Cd", "S", "Cd", "S", "Cd", "S", "Cd", "S", "Cd", "S", "Cd", "S", "Cd", "S", "Cd", "S", "Cd", "S", "Cd", "S", "Cd", "S", "Cd", "S", "Cd", "S", "Cd", "S", "Cd", "S", "Cd", "S", "Cd", "S", "Cd", "S", "Cd", "S", "Cd", "S", "Cd", "S", "Cd", "S", "Cd", "S", "S", "S", "Cd", "Cd", "S", "Cd", "Cd", "Cd", "S", "S", "Cd", "S", "S", "S", "S", "Cd", "Cd", "Cd", "Cd", "Cd", "Cd", "S", "S", "S", "S", "Ta", "Ta", "Ta", "Ta", "Ta", "Ta", "Ta", "Ta", "B", "B", "B", "B", "B", "B", "B", "B", "B", "B", "B", "B", "B", "B", "B", "B", "Ta", "Ta", "Ta", "Ta", "Ta", "Ta", "Ta", "Ta", "Ta", "Ta", "Ta", "Ta", "Ta", "Ta", "Ta", "Ta", "B", "B", "B", "B", "B", "B", "B", "B", "B", "B", "B", "B", "B", "B", "B", "B", "Ta", "Ta", "Ta", "Ta", "Ta", "Ta", "Ta", "Ta", "B", "B", "B", "B", "B", "B", "B", "B", "B", "B", "B", "B", "B", "B", "B", "B", "Ta", "Ta", "Ta", "Ta", "Ta", "Ta", "Ta", "Ta", "Ta", "Ta", "Ta", "Ta", "Ta", "Ta", "Ta", "Ta", "B", "B", "B", "B", "B", "B", "B", "B", "B", "B", "B", "B", "B", "B", "B", "B"], "cartesian_positions_angstrom": [[-10.787, 4.185, -15.035], [-1.408, 4.186, -15.031], [-4.525, 4.189, -15.028], [-4.522, 0.804, -15.026], [-7.652, 4.19, -15.026], [-7.658, 0.8, -15.019], [-10.794, 0.797, -15.012], [-1.402, 0.799, -15.01], [-6.078, 5.893, -14.14], [-6.075, 2.492, -14.14], [-9.234, 2.48, -14.139], [-9.235, 5.895, -14.135], [-2.955, 5.902, -14.128], [-12.361, 2.462, -14.115], [-12.359, 5.908, -14.113], [-2.951, 2.471, -14.109], [-7.652, 5.897, -13.287], [-7.65, 2.488, -13.285], [-4.504, 5.907, -13.261], [-4.504, 2.485, -13.235], [-10.805, 2.484, -13.215], [-10.806, 5.884, -13.193], [-1.406, 5.896, -13.193], [-1.398, 2.481, -13.175], [-12.335, 4.184, -12.525], [-9.259, 4.187, -12.531], [-2.997, 4.204, -12.476], [-6.004, 4.198, -12.472], [-6.009, 0.807, -12.463], [-9.294, 0.803, -12.446], [-2.983, 0.779, -12.349], [-12.33, 0.796, -12.323], [-7.657, 2.531, -11.273], [-7.71, 5.85, -11.26], [-4.509, 4.434, -10.574], [-4.718, 0.688, -10.431], [-10.639, 0.939, -10.371], [-1.429, 0.68, -10.339], [-1.096, 4.8, -10.141], [-10.926, 3.609, -10.119], [-3.146, 2.546, -9.702], [-10.395, -0.074, -7.994], [-2.102, 4.075, -7.79], [-6.351, 4.107, -7.93], [-10.437, 4.176, -7.734], [-2.05, 6.658, -7.661], [-6.224, 6.536, -7.606], [-8.298, 3.346, -6.584], [-8.354, 0.775, -6.707], [-4.413, 3.425, -6.562], [-4.139, 0.837, -6.668], [-12.483, 3.295, -6.538], [-12.45, 0.758, -6.666], [-4.17, 0.003, -4.214], [-4.17, 4.226, -4.214], [-12.511, 0.003, -4.214], [-12.511, 4.226, -4.214], [-8.341, 0.003, -4.214], [-8.341, 4.226, -4.214], [-6.256, 3.392, -3.01], [-6.256, 0.837, -3.01], [-2.085, 3.392, -3.01], [-2.085, 0.837, -3.01], [-10.426, 3.392, -3.01], [-10.426, 0.837, -3.01], [-2.085, 0.003, -0.602], [-2.085, 4.226, -0.602], [-10.426, 0.003, -0.602], [-10.426, 4.226, -0.602], [-6.256, 0.003, -0.602], [-6.256, 4.226, -0.602], [-4.17, 3.392, 0.602], [-4.17, 0.837, 0.602], [-12.511, 3.392, 0.602], [-12.511, 0.837, 0.602], [-8.341, 3.392, 0.602], [-8.341, 0.837, 0.602], [-12.511, 0.003, 3.01], [-12.511, 4.226, 3.01], [-8.341, 0.003, 3.01], [-8.341, 4.226, 3.01], [-4.17, 0.003, 3.01], [-4.17, 4.226, 3.01], [-2.085, 3.392, 4.214], [-2.085, 0.837, 4.214], [-10.426, 3.392, 4.214], [-10.426, 0.837, 4.214], [-6.256, 3.392, 4.214], [-6.256, 0.837, 4.214], [-10.426, -0.031, 6.578], [-10.423, 4.205, 6.622], [-6.191, -0.031, 6.592], [-6.193, 4.192, 6.655], [-2.146, -0.03, 6.592], [-2.14, 4.193, 6.654], [-8.317, 0.834, 7.686], [-0.022, 0.834, 7.689], [-12.527, 3.382, 7.779], [-8.319, 3.382, 7.779], [-4.169, 0.79, 7.913], [-4.166, 3.359, 7.97], [-8.301, 6.738, 10.023], [-0.044, 6.737, 10.027], [-8.351, 4.204, 10.196], [-12.492, 4.203, 10.197], [-4.169, 6.657, 10.293], [-4.164, 4.119, 10.46], [-10.426, 0.822, 11.148], [-6.3, 0.782, 11.374], [-2.041, 0.782, 11.385], [-10.421, 3.353, 11.39], [-6.365, 3.313, 11.499], [-1.964, 3.312, 11.504], [-0.919, 0.198, 13.559], [-7.393, 0.199, 13.56], [-10.415, 0.224, 13.571], [-7.015, 4.305, 13.833], [-1.302, 4.305, 13.836], [-10.414, 4.223, 13.834], [-4.161, 2.33, 14.761], [-8.842, 4.152, 15.764], [-11.991, 4.153, 15.764], [-5.764, 4.142, 15.917], [-2.558, 4.142, 15.919], [-11.98, 0.75, 15.959], [-8.856, 0.75, 15.959], [-2.565, 0.754, 16.005], [-5.756, 0.756, 16.006], [-4.162, 5.827, 16.633], [-10.419, 2.458, 16.673], [-10.418, 5.824, 16.691], [-7.298, 2.449, 16.698], [-1.027, 2.448, 16.698], [-1.015, 5.832, 16.711], [-7.31, 5.832, 16.712], [-4.162, 2.47, 16.798], [-8.859, 2.47, 17.653], [-11.976, 2.47, 17.653], [-11.974, 5.82, 17.661], [-8.862, 5.82, 17.661], [-5.732, 5.821, 17.681], [-2.593, 5.822, 17.682], [-5.741, 2.459, 17.696], [-2.584, 2.458, 17.696], [-10.416, 4.142, 18.396], [-1.019, 4.144, 18.413], [-4.161, 0.736, 18.415], [-7.303, 4.145, 18.414], [-10.417, 0.754, 18.425], [-4.161, 4.166, 18.425], [-7.301, 0.749, 18.432], [-1.022, 0.75, 18.433], [-5.729, 5.839, 20.244], [-5.726, 2.453, 20.239], [-8.858, 5.838, 20.243], [-8.857, 2.454, 20.241], [-11.976, 5.838, 20.243], [-11.977, 2.454, 20.241], [-2.594, 5.839, 20.244], [-2.596, 2.452, 20.24], [-4.162, 4.145, 20.947], [-4.162, 0.756, 20.946], [-7.291, 4.144, 20.945], [-7.291, 0.757, 20.949], [-10.418, 4.144, 20.942], [-10.418, 0.757, 20.948], [-1.033, 4.144, 20.945], [-1.033, 0.757, 20.949], [-5.727, 4.144, 21.91], [-5.726, 0.756, 21.91], [-8.855, 4.144, 21.91], [-8.855, 0.756, 21.91], [-11.981, 4.144, 21.91], [-11.981, 0.756, 21.91], [-2.598, 4.144, 21.91], [-2.598, 0.756, 21.91], [-7.29, 2.451, 22.796], [-7.291, 5.838, 22.798], [-10.418, 2.452, 22.798], [-10.418, 5.837, 22.798], [-1.034, 2.451, 22.797], [-1.033, 5.838, 22.798], [-4.162, 2.45, 22.797], [-4.162, 5.838, 22.797], [-5.725, 4.145, 23.687], [-5.725, 0.757, 23.686], [-8.853, 4.145, 23.687], [-8.853, 0.757, 23.686], [-11.981, 4.145, 23.687], [-11.98, 0.757, 23.687], [-2.597, 4.145, 23.688], [-2.597, 0.757, 23.687], [-7.288, 4.146, 24.654], [-7.288, 0.758, 24.652], [-10.416, 4.146, 24.654], [-10.416, 0.758, 24.653], [-1.033, 4.146, 24.655], [-1.033, 0.758, 24.654], [-4.16, 4.146, 24.654], [-4.16, 0.758, 24.653], [-5.723, 2.451, 25.354], [-5.723, 5.84, 25.354], [-8.851, 2.452, 25.354], [-8.851, 5.84, 25.353], [-11.979, 2.452, 25.355], [-11.979, 5.84, 25.354], [-2.596, 2.451, 25.356], [-2.596, 5.84, 25.356], [-7.284, 4.149, 27.166], [-7.285, 0.761, 27.163], [-10.414, 4.15, 27.166], [-10.415, 0.762, 27.164], [-1.034, 4.149, 27.169], [-1.033, 0.76, 27.169], [-4.162, 4.149, 27.171], [-4.161, 0.76, 27.166], [-5.724, 2.448, 27.87], [-5.723, 5.848, 27.869], [-8.847, 2.453, 27.866], [-8.848, 5.845, 27.865], [-11.98, 2.454, 27.865], [-11.98, 5.844, 27.864], [-2.601, 2.449, 27.872], [-2.601, 5.846, 27.871], [-7.28, 2.447, 28.836], [-7.279, 5.849, 28.829], [-10.416, 2.454, 28.828], [-10.417, 5.846, 28.826], [-1.033, 2.45, 28.831], [-1.035, 5.846, 28.833], [-4.168, 2.444, 28.838], [-4.167, 5.849, 28.839]]}, "structure_relaxed_in_r2scan": {"lattice_angstrom": [[0.0, 6.778, 0.0], [-12.511, 0.0, 0.0], [-4.282, -0.067, 44.761]], "species": ["Ta", "Ta", "Ta", "Ta", "Ta", "Ta", "Ta", "Ta", "B", "B", "B", "B", "B", "B", "B", "B", "B", "B", "B", "B", "B", "B", "B", "B", "Ta", "Ta", "Ta", "Ta", "Ta", "Ta", "Ta", "Ta", "S", "S", "S", "S", "S", "S", "Cd", "Cd", "Cd", "Cd", "S", "S", "S", "Cd", "Cd", "Cd", "S", "Cd", "S", "Cd", "S", "Cd", "S", "Cd", "S", "Cd", "S", "Cd", "S", "Cd", "S", "Cd", "S", "Cd", "S", "Cd", "S", "Cd", "S", "Cd", "S", "Cd", "S", "Cd", "S", "Cd", "S", "Cd", "S", "Cd", "S", "Cd", "S", "Cd", "S", "Cd", "S", "Cd", "S", "Cd", "S", "Cd", "S", "S", "S", "Cd", "Cd", "S", "Cd", "Cd", "Cd", "S", "S", "Cd", "S", "S", "S", "S", "Cd", "Cd", "Cd", "Cd", "Cd", "Cd", "S", "S", "S", "S", "Ta", "Ta", "Ta", "Ta", "Ta", "Ta", "Ta", "Ta", "B", "B", "B", "B", "B", "B", "B", "B", "B", "B", "B", "B", "B", "B", "B", "B", "Ta", "Ta", "Ta", "Ta", "Ta", "Ta", "Ta", "Ta", "Ta", "Ta", "Ta", "Ta", "Ta", "Ta", "Ta", "Ta", "B", "B", "B", "B", "B", "B", "B", "B", "B", "B", "B", "B", "B", "B", "B", "B", "Ta", "Ta", "Ta", "Ta", "Ta", "Ta", "Ta", "Ta", "B", "B", "B", "B", "B", "B", "B", "B", "B", "B", "B", "B", "B", "B", "B", "B", "Ta", "Ta", "Ta", "Ta", "Ta", "Ta", "Ta", "Ta", "Ta", "Ta", "Ta", "Ta", "Ta", "Ta", "Ta", "Ta", "B", "B", "B", "B", "B", "B", "B", "B", "B", "B", "B", "B", "B", "B", "B", "B"], "cartesian_positions_angstrom": [[-10.806, 4.236, -14.985], [-1.458, 4.234, -14.989], [-4.59, 4.236, -14.978], [-4.587, 0.856, -14.985], [-7.694, 4.232, -15.041], [-7.696, 0.85, -15.06], [-10.814, 0.838, -14.979], [-1.439, 0.839, -14.975], [-6.131, 5.948, -14.101], [-6.132, 2.54, -14.06], [-9.27, 2.52, -14.069], [-9.275, 5.946, -14.099], [-3.008, 5.954, -14.048], [-12.39, 2.519, -14.028], [-12.402, 5.926, -14.031], [-3.004, 2.51, -14.041], [-7.697, 5.949, -13.359], [-7.697, 2.533, -13.292], [-4.577, 5.974, -13.205], [-4.578, 2.524, -13.169], [-10.816, 2.52, -13.153], [-10.834, 5.922, -13.133], [-1.461, 5.938, -13.142], [-1.445, 2.508, -13.128], [-12.38, 4.218, -12.465], [-9.203, 4.277, -12.443], [-3.067, 4.241, -12.412], [-6.16, 4.308, -12.369], [-6.189, 0.829, -12.359], [-9.214, 0.802, -12.367], [-3.069, 0.827, -12.269], [-12.35, 0.83, -12.222], [-7.743, 2.614, -11.033], [-7.786, 5.883, -10.878], [-4.469, 4.596, -10.508], [-4.881, 0.822, -10.3], [-10.687, 0.898, -10.341], [-1.509, 0.707, -10.289], [-1.086, 4.756, -10.05], [-10.909, 3.598, -10.086], [-3.195, 2.631, -9.684], [-10.308, -0.061, -7.951], [-2.123, 4.13, -7.696], [-6.32, 4.088, -7.931], [-10.411, 4.185, -7.686], [-2.056, 6.733, -7.645], [-6.178, 6.584, -8.023], [-8.263, 3.323, -6.612], [-8.238, 0.756, -6.718], [-4.412, 3.397, -6.561], [-4.182, 0.817, -6.654], [-12.481, 3.306, -6.56], [-12.413, 0.766, -6.646], [-4.17, 0.003, -4.214], [-4.17, 4.226, -4.214], [-12.511, 0.003, -4.214], [-12.511, 4.226, -4.214], [-8.341, 0.003, -4.214], [-8.341, 4.226, -4.214], [-6.256, 3.392, -3.01], [-6.256, 0.837, -3.01], [-2.085, 3.392, -3.01], [-2.085, 0.837, -3.01], [-10.426, 3.392, -3.01], [-10.426, 0.837, -3.01], [-2.085, 0.003, -0.602], [-2.085, 4.226, -0.602], [-10.426, 0.003, -0.602], [-10.426, 4.226, -0.602], [-6.256, 0.003, -0.602], [-6.256, 4.226, -0.602], [-4.17, 3.392, 0.602], [-4.17, 0.837, 0.602], [-12.511, 3.392, 0.602], [-12.511, 0.837, 0.602], [-8.341, 3.392, 0.602], [-8.341, 0.837, 0.602], [-12.511, 0.003, 3.01], [-12.511, 4.226, 3.01], [-8.341, 0.003, 3.01], [-8.341, 4.226, 3.01], [-4.17, 0.003, 3.01], [-4.17, 4.226, 3.01], [-2.085, 3.392, 4.214], [-2.085, 0.837, 4.214], [-10.426, 3.392, 4.214], [-10.426, 0.837, 4.214], [-6.256, 3.392, 4.214], [-6.256, 0.837, 4.214], [-10.424, -0.047, 6.583], [-10.424, 4.191, 6.627], [-6.186, -0.042, 6.6], [-6.196, 4.184, 6.65], [-2.151, -0.042, 6.6], [-2.14, 4.184, 6.65], [-8.314, 0.816, 7.683], [-0.023, 0.816, 7.683], [-12.532, 3.361, 7.797], [-8.315, 3.361, 7.797], [-4.168, 0.772, 7.92], [-4.168, 3.333, 7.971], [-8.3, 6.72, 10.037], [-0.034, 6.72, 10.037], [-8.31, 4.175, 10.208], [-12.534, 4.175, 10.208], [-4.166, 6.644, 10.33], [-4.166, 4.101, 10.439], [-10.422, 0.785, 11.141], [-6.306, 0.751, 11.377], [-2.026, 0.751, 11.378], [-10.422, 3.324, 11.326], [-6.321, 3.278, 11.572], [-2.012, 3.279, 11.574], [-0.886, 0.195, 13.573], [-7.439, 0.192, 13.575], [-10.418, 0.166, 13.613], [-7.023, 4.302, 13.864], [-1.305, 4.305, 13.863], [-10.419, 4.059, 13.849], [-4.162, 2.348, 14.478], [-8.851, 4.214, 15.75], [-11.985, 4.214, 15.75], [-5.694, 4.056, 15.895], [-2.635, 4.057, 15.894], [-12.015, 0.771, 15.958], [-8.825, 0.771, 15.958], [-2.636, 0.883, 15.975], [-5.689, 0.884, 15.974], [-4.163, 5.843, 16.646], [-10.418, 2.484, 16.678], [-10.419, 5.856, 16.675], [-7.285, 2.479, 16.695], [-1.042, 2.48, 16.697], [-1.04, 5.87, 16.685], [-7.286, 5.869, 16.684], [-4.164, 2.494, 16.943], [-8.854, 2.493, 17.651], [-11.983, 2.492, 17.65], [-11.986, 5.86, 17.659], [-8.852, 5.859, 17.66], [-5.722, 5.854, 17.63], [-2.604, 5.855, 17.63], [-5.723, 2.476, 17.763], [-2.603, 2.477, 17.761], [-10.419, 4.175, 18.392], [-1.042, 4.178, 18.407], [-4.163, 0.734, 18.464], [-7.286, 4.178, 18.408], [-10.418, 0.79, 18.414], [-4.162, 4.209, 18.473], [-7.288, 0.778, 18.431], [-1.039, 0.78, 18.432], [-5.731, 5.863, 20.264], [-5.73, 2.478, 20.275], [-8.854, 5.862, 20.24], [-8.856, 2.478, 20.242], [-11.982, 5.861, 20.239], [-11.979, 2.48, 20.241], [-2.596, 5.863, 20.264], [-2.597, 2.479, 20.275], [-4.164, 4.172, 20.962], [-4.164, 0.779, 20.954], [-7.293, 4.171, 20.946], [-7.297, 0.781, 20.945], [-10.418, 4.172, 20.933], [-10.418, 0.781, 20.933], [-1.033, 4.171, 20.946], [-1.029, 0.781, 20.942], [-5.728, 4.172, 21.923], [-5.73, 0.778, 21.917], [-8.855, 4.169, 21.906], [-8.857, 0.781, 21.904], [-11.981, 4.169, 21.905], [-11.978, 0.782, 21.902], [-2.597, 4.172, 21.922], [-2.597, 0.777, 21.915], [-7.287, 2.475, 22.808], [-7.294, 5.863, 22.809], [-10.415, 2.474, 22.794], [-10.416, 5.869, 22.796], [-1.039, 2.473, 22.803], [-1.031, 5.866, 22.803], [-4.164, 2.469, 22.82], [-4.164, 5.864, 22.814], [-5.727, 4.169, 23.716], [-5.729, 0.78, 23.716], [-8.854, 4.17, 23.701], [-8.854, 0.78, 23.704], [-11.984, 4.169, 23.699], [-11.979, 0.781, 23.699], [-2.6, 4.168, 23.712], [-2.599, 0.78, 23.71], [-7.289, 4.169, 24.678], [-7.291, 0.78, 24.679], [-10.417, 4.171, 24.665], [-10.415, 0.781, 24.665], [-1.037, 4.169, 24.673], [-1.034, 0.78, 24.671], [-4.163, 4.169, 24.685], [-4.165, 0.778, 24.684], [-5.729, 2.473, 25.4], [-5.729, 5.865, 25.399], [-8.852, 2.479, 25.379], [-8.851, 5.863, 25.38], [-11.98, 2.474, 25.371], [-11.979, 5.864, 25.374], [-2.602, 2.47, 25.386], [-2.602, 5.867, 25.385], [-7.288, 4.167, 27.203], [-7.29, 0.78, 27.199], [-10.409, 4.166, 27.174], [-10.408, 0.784, 27.172], [-1.046, 4.166, 27.182], [-1.041, 0.779, 27.178], [-4.167, 4.165, 27.211], [-4.166, 0.777, 27.202], [-5.726, 2.464, 27.921], [-5.728, 5.867, 27.919], [-8.852, 2.475, 27.906], [-8.853, 5.866, 27.9], [-11.981, 2.474, 27.885], [-11.982, 5.865, 27.89], [-2.603, 2.465, 27.91], [-2.603, 5.865, 27.898], [-7.288, 2.464, 28.888], [-7.286, 5.874, 28.884], [-10.41, 2.474, 28.858], [-10.41, 5.865, 28.843], [-1.042, 2.469, 28.858], [-1.045, 5.867, 28.847], [-4.165, 2.46, 28.895], [-4.167, 5.869, 28.892]]}}], "notes_on_the_results": {"notes": ["in cell 1 the two interfaces together are rich in the semiconductor's anions, as the search could choose among a face's endings and add atoms; a real contact with fewer to draw on could have another barrier", "at electron barriers under 0.18 eV the Fermi level is inside r²SCAN's own conduction band, whose electrons may hold the barrier up", "the search could add or remove atoms at the chemical potentials given, as if from a reservoir, and the interface energy includes what that gained; had the two crystals been their only source, with pure elements left over, the same cells would give 2.39 J/m², or less if those elements reacted in turn", "the calculated gap is 0.2 to 0.4 eV narrower than the measured one"]}, "run_times": ["structure search with the learned potential PET-MAD (232 atoms): 1,481 s on 16 vCPUs (AMD EPYC).", "r²SCAN relaxation in our DFT code (232 atoms): 1,075 s on 16 vCPUs (AMD EPYC).", "r²SCAN single point in our DFT code (232 atoms): 334 s on 60 vCPUs (AMD EPYC)."]}